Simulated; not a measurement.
{"material": "amorphous SiO₂/largely crystalline HfO₂ with an oxide layer of 50% Be and 50% Mg", "family": "dipole layers between amorphous silica and largely crystalline hafnia", "design": {"dopant": "Mg", "codopant": "Be", "share": 50}, "added_cations_1e14_per_cm2": {"Be": 3.63, "Mg": 3.63}, "method": "Learned potentials made this structure. NEP89 quenched the two films, and PET-MAD relaxed them, and then, with every mass set to 25 u, melted the middle of the stack at 5000 K, held it at 3200 K for 4.5 ps, cooled it to 1400 K in 9 ps and then to 100 K, and relaxed it. r²SCAN at 500 eV (PAW, Γ point, dipole correction) then relaxed it for up to 12 steps, towards 0.12 eV/Å. Atoms tagged 0 stayed where the potentials put them, and those tagged 2 moved as one body. The undoped stacks' and crystalline oxides' values were calculated beforehand in the DFT code, with the same PAW files. A threshold shift is the vacuum step of a blank, which is the same stack with a layer of HfO₂, less this stack's.", "check_against_measurements": "This method missed its check: for six elements, differences between mean shifts were 0.32 V off, where 0.25 was allowed and predicting no change gives 0.44. That supports a large change's direction, and not its size. The other quantities are unchecked. No measured shift was compared for Be.", "limits": "There is no silicon channel, gate metal or fixed charge, and the layer was put at the interface by hand. The potentials have no explicit long-range electrostatics. PET-MAD's energies favour large dipoles more than r²SCAN's do, so it probably exaggerates differences between layers. The slab's free faces can set its gap. The melt's height is fixed by an assumed volume for each oxide, which the added thickness mostly repeats.", "note": "This is one small glass. Its step scatters from glass to glass by 0.6 to 1.2 V, depending on the layer, so only the mean of many is a prediction. A state's shares are as the DFT code divides it among the atoms, and another division would give other shares.", "zero_of_the_shifts": "The blank only adds HfO₂ to HfO₂, which should shift nothing, yet its vacuum step lies 0.26 ± 0.05 V from that of the stack with no layer, for an unknown cause. So the zero of these shifts is unsure by about that much, and those from the blank were mostly more negative than the measured ones. This layer's mean shift is negative from the blank and positive from the stack with no layer, so the calculation doesn't show which way it moves a threshold.", "threshold_shift_of_all_cells_V": {"mean": -0.134, "standard_error": 0.073, "cells": 125, "mean_from_the_stack_with_no_layer": 0.137}, "r2SCAN": {"vacuum_step_hafnia_less_silica_eV": -1.381, "slab_gap_eV": 4.127, "highest_filled_state_shares": {"Si": 0.02, "O": 0.94, "Hf": 0.02, "Be": 0.01, "Mg": 0.01}, "lowest_empty_state_shares": {"Si": 0.0, "O": 0.39, "Hf": 0.6, "Be": 0.0, "Mg": 0.0}, "threshold_shift_V": -0.127, "largest_force_left_eV_per_angstrom": 0.098, "dopants": {"Be": {"effective_coordination_number": 3.35, "oxygen_bond_angstrom": 1.601, "share_of_its_oxygens_on_Si": 0.42, "share_of_its_oxygens_on_Hf": 0.67}, "Mg": {"effective_coordination_number": 4.15, "oxygen_bond_angstrom": 2.037, "share_of_its_oxygens_on_Si": 0.41, "share_of_its_oxygens_on_Hf": 0.82}}, "Si_O_Si_bridges": 40, "oxygens_on_one_Si": 17, "O_O_bonds": 0}, "structure_from_the_learned_potentials": {"cell_angstrom": [10.5, 10.5, 28.0], "elements": "Si O O O O O O Si O Si O O Si O Si Si O O O O O O O Si O Si Si Si O Si O O Si O Si O O O Si Si O O O O O O Si Si O O O O O O Si Si O O O O O Si Si O O O O Si O Si O Si O Hf Hf O Hf Hf Hf O O Hf Hf O O Hf Hf O Hf O O O O O O O Hf O Hf Hf O O O Hf O O O O O O Hf O O Hf O O O Hf O O O Hf O O O Hf O Hf O O O O O O O Hf Hf O Hf Hf O O O O Be O Mg Be Be O Mg O O Mg Be O O O O Mg", "tags": "0001010101010001011001101010100111000001011010011110001100101100101111101222212122212212112121222111122122112211111112222221122111212121122121111111111111111111", "positions_angstrom": [[4.192, 7.309, 6.349], [10.113, 2.678, 7.025], [5.676, 0.878, 5.227], [0.449, 1.913, 15.557], [7.445, 2.252, 6.733], [6.003, 7.939, 12.759], [2.158, 2.069, 6.504], [5.053, 8.954, 11.931], [2.629, 6.923, 6.122], [4.248, 8.56, 17.543], [1.363, 6.406, 8.45], [2.44, 5.791, 10.756], [7.486, 5.762, 8.684], [6.693, 7.176, 8.571], [5.198, 10.013, 6.046], [8.641, 0.254, 9.86], [8.448, 8.192, 6.483], [7.822, 5.051, 10.115], [9.524, 8.135, 12.615], [10.499, 6.681, 6.082], [5.989, 3.708, 5.36], [3.694, 8.746, 12.864], [0.823, 8.006, 10.397], [3.377, 1.341, 7.3], [1.139, 9.168, 12.646], [1.363, 6.176, 6.822], [0.681, 0.886, 14.354], [5.959, 2.256, 6.11], [5.38, 0.025, 12.122], [1.162, 3.162, 7.186], [6.44, 9.789, 7.068], [9.726, 3.471, 11.531], [1.114, 6.448, 10.048], [9.887, 10.171, 10.745], [8.837, 1.728, 7.33], [5.156, 6.067, 5.99], [8.263, 9.516, 8.886], [6.666, 4.734, 7.73], [5.213, 7.354, 9.187], [0.626, 2.756, 12.096], [4.788, 8.552, 5.443], [6.608, 2.387, 12.587], [4.84, 5.864, 9.778], [4.737, 2.256, 7.21], [7.443, 0.606, 10.836], [1.644, 3.34, 8.741], [6.424, 5.077, 6.136], [6.799, 0.822, 12.271], [7.734, 0.057, 13.337], [4.303, 6.987, 18.313], [3.646, 3.392, 10.256], [8.926, 6.031, 8.0], [8.643, 1.626, 8.938], [3.774, 10.405, 6.716], [8.44, 10.16, 14.738], [9.036, 4.92, 11.244], [4.245, 7.67, 7.947], [7.83, 5.786, 5.635], [5.016, 8.472, 10.366], [1.404, 4.589, 6.499], [1.668, 3.693, 12.822], [0.018, 8.871, 11.504], [8.938, 6.659, 6.49], [8.978, 0.225, 6.718], [0.052, 1.554, 13.024], [2.813, 1.052, 8.797], [10.274, 5.773, 10.655], [2.445, 2.38, 9.747], [1.442, 1.935, 10.908], [3.857, 4.959, 10.72], [8.19, 5.396, 12.602], [8.029, 9.513, 7.276], [5.845, 1.77, 16.974], [9.526, 1.513, 22.346], [4.278, 9.346, 21.245], [0.779, 7.907, 22.769], [6.027, 1.511, 22.346], [1.01, 3.195, 16.956], [9.526, 6.762, 22.345], [2.765, 4.383, 17.146], [2.528, 8.23, 20.952], [7.776, 9.349, 21.248], [2.528, 6.759, 22.342], [9.639, 6.578, 16.858], [0.774, 5.467, 22.712], [0.777, 4.096, 21.243], [9.367, 5.437, 18.532], [7.772, 5.469, 22.718], [2.451, 0.392, 18.578], [0.811, 7.582, 14.956], [7.778, 2.661, 22.772], [5.011, 3.837, 14.635], [6.027, 2.982, 20.957], [0.813, 9.661, 19.161], [7.778, 7.91, 22.773], [4.276, 7.908, 22.771], [7.776, 4.099, 21.246], [2.692, 1.866, 17.079], [6.407, 4.221, 13.221], [6.062, 0.355, 18.621], [7.74, 9.63, 19.145], [2.527, 2.979, 20.951], [4.275, 2.658, 22.771], [0.593, 8.152, 16.921], [7.772, 0.22, 22.721], [9.515, 0.26, 20.761], [7.941, 1.552, 18.412], [4.327, 4.367, 19.163], [0.78, 2.658, 22.77], [2.523, 0.255, 20.76], [2.596, 5.65, 18.678], [7.603, 6.826, 18.339], [5.804, 9.275, 17.347], [4.304, 2.968, 17.577], [10.121, 10.036, 14.557], [2.925, 6.041, 14.279], [9.577, 9.384, 17.218], [0.778, 9.346, 21.244], [9.526, 8.234, 20.957], [6.022, 0.259, 20.761], [0.774, 0.217, 22.714], [4.277, 4.097, 21.244], [2.524, 5.505, 20.759], [4.303, 1.551, 18.996], [8.204, 0.93, 15.712], [6.027, 6.759, 22.345], [6.021, 5.508, 20.759], [6.073, 5.688, 18.69], [5.9, 4.471, 17.073], [0.775, 4.451, 18.965], [4.278, 0.216, 22.716], [9.362, 3.831, 17.151], [6.028, 8.232, 20.957], [4.214, 9.53, 19.082], [9.515, 5.509, 20.76], [7.682, 2.557, 16.656], [9.557, 0.273, 18.692], [9.527, 2.983, 20.957], [2.527, 1.51, 22.344], [4.506, 7.213, 14.24], [4.277, 5.466, 22.715], [7.583, 4.003, 15.065], [7.703, 4.408, 19.15], [1.241, 6.999, 18.348], [6.019, 4.744, 15.546], [0.794, 4.806, 15.463], [7.768, 7.425, 13.435], [1.49, 6.063, 14.879], [2.459, 9.688, 13.226], [4.621, 4.857, 12.181], [3.268, 4.209, 13.68], [2.171, 0.301, 14.212], [2.648, 9.245, 17.272], [7.745, 8.44, 17.209], [0.174, 8.56, 13.826], [7.933, 8.672, 15.122], [0.569, 1.601, 18.365], [6.171, 6.064, 14.557], [4.295, 7.943, 15.962], [9.369, 5.021, 15.506]]}, "structure_after_r2SCAN": {"cell_angstrom": [10.5, 10.5, 28.0], "elements": "Si O O O O O O Si O Si O O Si O Si Si O O O O O O O Si O Si Si Si O Si O O Si O Si O O O Si Si O O O O O O Si Si O O O O O O Si Si O O O O O Si Si O O O O Si O Si O Si O Hf Hf O Hf Hf Hf O O Hf Hf O O Hf Hf O Hf O O O O O O O Hf O Hf Hf O O O Hf O O O O O O Hf O O Hf O O O Hf O O O Hf O O O Hf O Hf O O O O O O O Hf Hf O Hf Hf O O O O Be O Mg Be Be O Mg O O Mg Be O O O O Mg", "tags": "0001010101010001011001101010100111000001011010011110001100101100101111101222212122212212112121222111122122112211111112222221122111212121122121111111111111111111", "positions_angstrom": [[4.192, 7.309, 6.349], [10.113, 2.678, 7.025], [5.676, 0.878, 5.227], [0.319, 1.938, 15.478], [7.445, 2.252, 6.733], [5.931, 7.976, 12.706], [2.158, 2.069, 6.504], [4.987, 8.994, 11.886], [2.629, 6.923, 6.122], [4.109, 8.637, 17.424], [1.363, 6.406, 8.45], [2.411, 5.822, 10.744], [7.486, 5.762, 8.684], [6.693, 7.176, 8.571], [5.198, 10.013, 6.046], [8.6, 0.267, 9.851], [8.448, 8.192, 6.483], [7.8, 5.061, 10.114], [9.449, 8.158, 12.552], [10.499, 6.681, 6.082], [5.989, 3.708, 5.36], [3.613, 8.781, 12.787], [0.766, 8.033, 10.348], [3.377, 1.341, 7.3], [1.07, 9.185, 12.6], [1.363, 6.176, 6.822], [0.59, 0.91, 14.288], [5.959, 2.256, 6.11], [5.295, 0.067, 12.089], [1.162, 3.162, 7.186], [6.44, 9.789, 7.068], [9.69, 3.475, 11.468], [1.084, 6.472, 10.037], [9.845, 10.216, 10.737], [8.837, 1.728, 7.33], [5.156, 6.067, 5.99], [8.263, 9.516, 8.886], [6.666, 4.734, 7.73], [5.213, 7.354, 9.187], [0.577, 2.754, 12.038], [4.788, 8.552, 5.443], [6.534, 2.427, 12.481], [4.824, 5.869, 9.765], [4.737, 2.256, 7.21], [7.356, 0.59, 10.773], [1.644, 3.34, 8.741], [6.424, 5.077, 6.136], [6.718, 0.855, 12.203], [7.666, 0.125, 13.276], [4.169, 7.068, 18.188], [3.627, 3.407, 10.249], [8.926, 6.031, 8.0], [8.643, 1.626, 8.938], [3.774, 10.405, 6.716], [8.351, 10.201, 14.676], [9.015, 4.934, 11.233], [4.245, 7.67, 7.947], [7.83, 5.786, 5.635], [4.991, 8.503, 10.326], [1.404, 4.589, 6.499], [1.613, 3.696, 12.76], [-0.042, 8.894, 11.456], [8.938, 6.659, 6.49], [8.978, 0.225, 6.718], [-0.035, 1.568, 12.954], [2.813, 1.052, 8.797], [10.252, 5.795, 10.66], [2.44, 2.377, 9.742], [1.415, 1.92, 10.878], [3.818, 4.982, 10.694], [8.168, 5.408, 12.589], [8.029, 9.513, 7.276], [5.721, 1.828, 16.868], [9.382, 1.595, 22.212], [4.134, 9.428, 21.111], [0.636, 7.989, 22.635], [5.883, 1.593, 22.212], [0.886, 3.264, 16.839], [9.382, 6.844, 22.21], [2.642, 4.457, 17.009], [2.384, 8.312, 20.818], [7.632, 9.431, 21.114], [2.384, 6.841, 22.208], [9.524, 6.63, 16.75], [0.63, 5.548, 22.577], [0.633, 4.178, 21.109], [9.224, 5.485, 18.407], [7.628, 5.551, 22.584], [2.313, 0.464, 18.444], [0.716, 7.61, 14.865], [7.634, 2.743, 22.638], [4.938, 3.832, 14.563], [5.884, 3.064, 20.822], [0.671, 9.728, 19.022], [7.634, 7.992, 22.638], [4.132, 7.989, 22.636], [7.632, 4.181, 21.112], [2.565, 1.933, 16.948], [6.333, 4.243, 13.151], [5.923, 0.437, 18.494], [7.598, 9.704, 19.006], [2.383, 3.061, 20.817], [4.131, 2.74, 22.636], [0.445, 8.215, 16.804], [7.628, 0.302, 22.586], [9.371, 0.342, 20.627], [7.806, 1.638, 18.328], [4.191, 4.439, 19.029], [0.636, 2.74, 22.636], [2.379, 0.337, 20.626], [2.469, 5.717, 18.549], [7.462, 6.889, 18.204], [5.658, 9.361, 17.225], [4.174, 3.034, 17.44], [10.031, 10.06, 14.489], [2.831, 6.068, 14.197], [9.433, 9.444, 17.112], [0.634, 9.428, 21.11], [9.382, 8.316, 20.823], [5.878, 0.341, 20.626], [0.63, 0.299, 22.579], [4.133, 4.179, 21.109], [2.38, 5.587, 20.625], [4.159, 1.627, 18.868], [8.103, 0.958, 15.664], [5.883, 6.841, 22.211], [5.877, 5.59, 20.624], [5.934, 5.762, 18.56], [5.787, 4.528, 16.966], [0.646, 4.531, 18.831], [4.134, 0.298, 22.582], [9.239, 3.884, 17.041], [5.884, 8.314, 20.823], [4.074, 9.602, 18.955], [9.371, 5.591, 20.625], [7.552, 2.611, 16.564], [9.424, 0.353, 18.563], [9.383, 3.065, 20.823], [2.383, 1.592, 22.209], [4.405, 7.239, 14.152], [4.133, 5.547, 22.581], [7.477, 4.04, 14.98], [7.556, 4.477, 19.021], [1.146, 7.077, 18.202], [5.929, 4.781, 15.447], [0.665, 4.85, 15.336], [7.686, 7.458, 13.376], [1.383, 6.099, 14.768], [2.38, 9.714, 13.175], [4.562, 4.905, 12.156], [3.196, 4.227, 13.639], [2.085, 0.336, 14.153], [2.523, 9.321, 17.146], [7.596, 8.526, 17.118], [0.08, 8.588, 13.756], [7.828, 8.715, 15.035], [0.445, 1.673, 18.254], [6.072, 6.096, 14.484], [4.173, 8.009, 15.843], [9.247, 5.069, 15.385]]}, "run_times": ["melt and quench of 2 cells with the learned potential PET-MAD, 64 runs (160 atoms): 2,148 to 7,943 s each on 4 vCPUs (AMD EPYC, Intel Xeon).", "r²SCAN relaxation, 126 runs (160 atoms): 101 to 791 s each on 16 vCPUs (AMD EPYC, Intel Xeon).", "HSE06 single point, 4 runs (160 atoms): 426 to 880 s each on 16 vCPUs (AMD EPYC, Intel Xeon)."]}